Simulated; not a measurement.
{"property": "core-level binding energies and their shifts (XPS)", "surface": "bare Mo(110)", "species": "MeNH2 (methylamine), adsorbed whole. Its N is bonded to 1 Mo of the surface.", "structure_from": "r²SCAN+rVV10 in our DFT code relaxed it, after a search with a learned potential. It's the lowest structure found in which the adsorbate stays whole, and its reactions, which may lead lower, weren't searched for. In that functional it lies at -1.40 eV from the clean slab and the free adsorbate.", "series": ["Core levels after adsorption of ammonia and the methylamines on bare Mo(110), changing the number of methyl groups", "Core levels after adsorption of ammonia and the primary amines, RNH2, on bare Mo(110), changing the group R", "Core levels after adsorption of MeNH2 on the close-packed faces of bare metals, changing the metal", "Core levels after adsorption of MeNH2 on the metals, nitrides and oxides that meet in selective deposition, changing the surface"], "slab": "The slab was cut from the bulk crystal, with 4 atomic layers. The lowest 2 are held at the bulk's places. Here its cell has 64 Mo, C, N and 5 H in all, on 1.12 nm², which makes 0.89 of the added species per nm².", "definition": "A binding energy is the energy that takes one electron out of that atom's core shell, with the other electrons relaxed and the nuclei held, as in the main line of an X-ray photoelectron spectrum (XPS). It counts from the Fermi level. For a shift from a gas, the clean face's work function is added. A shift is this line less the other, so that a positive one is a higher binding energy. Its initial-state part is the change in the depth of the shell's Kohn–Sham level without a hole, and its final-state part is the rest, which is negative where the hole is better screened. Satellites, multiplets and vibrations are left out.", "method": "Plane-wave PAW DFT in VASP 6.6.1, in r²SCAN, RPBE and PBEsol, all on that one structure, with a cutoff of 450 eV, real-space projectors, Gaussian smearing of 0.15 eV, a Γ-centred 3×3 mesh, and the Coulomb kernel cut off across the vacuum. The PAW files are Mo_sv, C, N_GW and H. Each energy is the difference of two self-consistent total energies, with and without the hole (ΔSCF). The hole is spherical and has no spin, and the rest of the core is frozen. The runs have no spin. The electron goes to the Fermi level. Our own classical correction, for a charge and its mirror image with the calculated dipole, takes out the repulsion of the hole's periodic images. Charges are Bader's, from critic2, and count the hole's own. They're only a rough guide to a shift, since a hole makes its atom's basin swell, and the border between two atoms of one element moves easily. So a species' gain of Bader electrons overstates what the hole draws from the slab, most of all where its atom is bonded to the surface. A bond here is a distance within about 0.4 Å of the sum of two covalent radii.", "scale": "The calculation gives only differences, so each functional is made to match one measured line of each element, which no shift depends on: N 1s at 405.52 eV in NH3 gas (as given by Jana and Herbert, 2023); C 1s at 290.84 eV in CH4 gas (as given by Wang and Chong, 2025); Mo 3d5/2 at 227.9 eV from the Fermi level in molybdenum (as given by the X-Ray Data Booklet).", "known_errors": "Our lab check was on faces of metals, clean and with atoms or small molecules. r²SCAN missed 19 measured shifts of the substrate's own top atoms by 0.07 eV on average, or 20% of their mean size (RPBE by 0.06 eV and PBEsol by 0.06 eV), and by 0.1 at most, and had the right sign in 15 of the 15 of 0.2 eV or more. It missed 34 binding energies by 0.20 eV on average, or 0.05% (RPBE by 0.26 eV and PBEsol by 0.27 eV), and by 0.7 at most. In a change of those from one species or surface to another it missed by 0.29 eV, or 23% of the changes' mean size. That met our own marks. It had no case like this one, with such a species on this sort of substrate, so these values' errors may be larger. On the molecules by which we chose the PAW files, r²SCAN's shifts differed on average from those of all-electron PySCF, whose whole core relaxes, by 0.04 eV for N (1%; 8 molecules; 0.02 eV in the final-state part alone), 0.05 eV for C (1%; 10 molecules; 0.03 eV in the final-state part alone) and 0.17 eV for Mo (3%; 4 molecules; 0.04 eV in the final-state part alone). In tests on Al, Cu or Ru, a line moved by 0.02 eV on average and 0.07 at most with the holes twice as far apart, at the same coverage (6 holes, in PBEsol); by 0.01 eV on average and 0.02 at most with a finer k-mesh (6 holes, in PBEsol); by 0.04 eV on average and 0.14 at most with a cutoff of 600 eV and exact projectors (6 holes, in r²SCAN). At the top of a tall species the holes' distance moved one by 0.11 eV. No thicker slab of a metal was tested. No shift of a surface species from a free molecule was checked against measurements, and such a one also has the error of the face's vacuum level. The lines are for this coverage, and include the field of the species in the other cells. In three PBEsol tests outside metals, a quarter of the coverage moved a line by 0.14 to 0.37 eV, or 14 to 27% of the species' change to the vacuum level. A line also depends on its structure: bonds 0.02 Å shorter moved one molecule's Hf 4f by 0.22 eV.", "substrate": {"about": "Its own lines are of a hole in a supercell of 64 atoms of the bulk crystal, at the slab's calculated lattice. The scales' crystals have lattices of their own, so even a pure metal's line can differ a little from the one that sets its scale.", "binding_energy_eV": {"Mo 3d5/2": {"r²SCAN": 227.9, "RPBE": 227.9, "PBEsol": 227.9}}, "clean_face's_work_function_eV": {"r²SCAN": 4.63, "RPBE": 4.45, "PBEsol": 4.74}, "work_function_with_the_species_in_r²SCAN_eV": 3.84}, "lines": [{"line": "N 1s", "atom": "N1", "which_is": "N in MeNH2, bonded to 2 H and C, and to Mo of the surface", "atoms_like_it_with_itself": 1, "bond_lengths_ang": {"H": [1.02, 1.02], "C": [1.48], "surface Mo": [2.29]}, "height_over_the_clean_face's_outermost_heavy_atom_ang": 2.4, "binding_energy_eV": {"r²SCAN": 400.02, "RPBE": 400.01, "PBEsol": 400.0}, "shifts": [{"from": "free MeNH2's N bonded to 2 H and C", "eV": {"r²SCAN": -0.44, "RPBE": -0.62, "PBEsol": -0.41}, "initial-state_part_in_r²SCAN_eV": 2.8, "final-state_part_in_r²SCAN_eV": -3.24}], "in_r²SCAN": {"bader_charge_without_and_with_the_hole_e": [-1.24, -1.33], "species'_gain_of_bader_electrons_with_the_hole": 0.47, "correction_for_the_hole's_images_already_included_eV": -0.02}}, {"line": "C 1s", "atom": "C2", "which_is": "C in MeNH2, bonded to 3 H and N", "atoms_like_it_with_itself": 1, "bond_lengths_ang": {"H": [1.09, 1.09, 1.09], "N": [1.48]}, "height_over_the_clean_face's_outermost_heavy_atom_ang": 3.2, "binding_energy_eV": {"r²SCAN": 285.98, "RPBE": 285.94, "PBEsol": 285.84}, "shifts": [{"from": "free MeNH2's C bonded to 3 H and N", "eV": {"r²SCAN": -0.99, "RPBE": -1.18, "PBEsol": -1.03}, "initial-state_part_in_r²SCAN_eV": 1.62, "final-state_part_in_r²SCAN_eV": -2.61}], "in_r²SCAN": {"bader_charge_without_and_with_the_hole_e": [0.31, -0.82], "species'_gain_of_bader_electrons_with_the_hole": 0.41, "correction_for_the_hole's_images_already_included_eV": -0.05}}, {"line": "Mo 3d5/2", "atom": "Mo3", "which_is": "surface Mo bonded to 10 Mo, and to N of the species", "atoms_like_it_with_itself": 1, "bond_lengths_ang": {"Mo": "2.73 to 3.17", "species N": [2.29]}, "height_over_the_clean_face's_outermost_heavy_atom_ang": 0.1, "binding_energy_eV": {"r²SCAN": 227.85, "RPBE": 227.81, "PBEsol": 227.82}, "shifts": [{"from": "the substrate's own line", "eV": {"r²SCAN": -0.04, "RPBE": -0.08, "PBEsol": -0.08}, "initial-state_part_in_r²SCAN_eV": 0.1, "final-state_part_in_r²SCAN_eV": -0.14}], "in_r²SCAN": {"bader_charge_without_and_with_the_hole_e": [0.2, -0.24], "correction_for_the_hole's_images_already_included_eV": 0.0}}], "agreement_of_the_functionals": {"shifts_whose_sign_they_agree_on": 2, "shifts_whose_sign_they_disagree_on": 0, "other_shifts_within_0.1_eV_of_zero_in_one_or_more": 1, "their_mean_span": "0.15 eV, or 30% of the shifts' mean size"}, "clean_face's_top_atoms'_binding_energies_in_r²SCAN_eV": ["Mo bonded to 10 Mo, 0.0 Å deep: 227.71", "Mo bonded to 14 Mo, 2.1 Å deep: 228.03"], "structure": {"about": "In Å, with z along the outward normal. The atoms with lines are numbered, and the rest of the species and the slab's nearest atoms follow.", "cell_ang": [[10.891, 0.0, 0.0], [-3.63, 10.268, 0.0], [0.0, 0.0, 21.0]], "atoms": ["N1 0.00 0.00 0.00", "C2 -1.17 -0.44 0.78", "Mo3 0.01 -0.05 -2.29", "H -1.01 -0.31 1.86", "H -2.04 0.14 0.48", "H -1.37 -1.49 0.56", "H 0.82 -0.55 0.26", "H 0.23 0.96 0.24", "Mo 0.91 -2.62 -2.45", "Mo 2.74 -0.03 -2.45", "Mo -2.72 -0.04 -2.45", "Mo -0.89 2.54 -2.45", "Mo -0.90 -1.33 -4.57", "Mo 0.92 1.24 -4.57", "Mo -1.79 1.23 -4.55", "Mo 1.81 -1.31 -4.56", "Mo -1.81 -2.62 -2.44", "Mo 1.83 2.54 -2.44"]}, "run_times": ["the ground state of a slab in VASP, in PBEsol and then RPBE and then r²SCAN (71 atoms): 3,677 s on 16 vCPUs (AMD EPYC).", "a core hole of a slab in VASP, in PBEsol and then RPBE and then r²SCAN, 3 runs (71 atoms): 2,655 to 5,641 s each on 16 vCPUs (AMD EPYC, Intel Xeon)."]}